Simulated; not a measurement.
{"subject": "Diffusion of one Mo adatom on Cu(100)", "series": ["Adatoms on Cu(100), in which the adatom changes", "Mo adatoms on metals' fcc (100) faces, in which the substrate's metal changes"], "substrate": "The cell has Cu₈₀ and one adatom, in 10.07 × 10.07 Å at 90°, and is 22.6 Å high. It was cut from the fcc crystal (a = 3.561 Å in r²SCAN+rVV10), with close-packed rows along x, and its lowest 32 atoms are held. The clean slab was relaxed in each semilocal method, also from one random shake, which found nothing lower by over 0.02 eV. No other reconstruction was tried, whatever the real face does.", "method": {"r²SCAN+rVV10": "Plane-wave PAW in the DFT code, with a cutoff of 450 eV (the middle of a smooth one), 3 × 3 k-points centred on Γ, Gaussian smearing of 0.15 eV extrapolated to zero, and a dipole correction. Spin is collinear, with a free moment. Each site and saddle is converged to 0.03 eV/Å on DFT's own forces, and each saddle's DFT curvature along its path is negative or nearly zero, unless a doubt says otherwise. Forces had an SCF tolerance of 1e-6 eV an atom, which is looser than the default. Each energy had the default, and the program's search for lower electronic states.", "PBEsol": "Converged in the same way at its own lattice constant (+0.1%), with a cutoff of 420 eV. Its points began at r²SCAN+rVV10's, and it had no search of its own for other sites or paths.", "RPBE": "Converged in the same way at its own lattice constant (+3.2%), with a cutoff of 420 eV. Its points began at r²SCAN+rVV10's, and it had no search of its own for other sites or paths.", "search": "The learned potential PET-MAD-S v1.6.0 and then PET-OMat-S v1.0.0, corrected to this case's 22 r²SCAN+rVV10 points, proposed the structures. From 5 unlike places it found 1 site and traced 1 path between sites, and 3 exchanges with one surface atom, of which DFT followed the lowest if it came within about 0.6 eV of the hops. Every energy here is DFT's, but which sites a saddle joins, and the stability of each point in other directions, rest on that corrected potential.", "left_out": "The energies have no zero-point or thermal part, and no spin–orbit coupling. The cell is neutral, and the surface has no defects but those named."}, "known_errors": ["Against 87 measured barriers on flat faces, mostly of metals, r²SCAN+rVV10's median error is 26% (0.08 eV), more often too high than too low, which misses our mark of 20%. Between cases that share an adatom or a substrate and differ by over 0.1 eV, it has the right order in 169 of 186 pairs, with a mean error of 47% of the mean difference. The measurements have errors too, and those of different laboratories sometimes differ severalfold. On the 67 that all three have, the median errors are 25% in r²SCAN+rVV10, 26% in PBEsol and 19% in RPBE.", "Against 26 measured adsorption energies of metal atoms, nearly all on metals, r²SCAN+rVV10's median error is 26% (0.53 eV; always guessing the measured median gives 15%), and it binds too strongly in 21. That misses our mark of 10%.", "A harder search from other starts, begun on another potential, was made for 24 random cases of this sort. It changed none of 31 barriers by over 0.03 eV, and 2 more had a value in only one of the searches. Rearranged structures are only met by chance, and it met one over 0.1 eV below the usual search's lowest in 1 of those cases. In one its lowest site was 1.6 eV (20%) higher.", "In 15 random cases on flat metals, two more layers with a finer k-mesh and more vacuum changed barriers by a mean of 0.01 eV (2% of their mean size) and at most 0.03 eV, and adsorption energies by a mean of 0.04 eV (1% or less of their mean size) and at most 0.14 eV. In 1 case the larger cell gave no barrier. In one more the two cells' lowest sites were unlike structures, 2.8 eV apart.", "In 11 random cases on flat metals, a wider cell changed barriers by a mean of 0.01 eV (3% of their mean size) and at most 0.07 eV, and adsorption energies by a mean of 0.04 eV (1% of their mean size) and at most 0.11 eV. In one more the two cells' lowest sites were unlike structures, 1.1 eV apart."], "meanings": "An adsorption energy is from the clean slab and the free atom, and is negative where the atom binds. A barrier for hopping is the highest saddle on the lowest route that was found from the adatom's lowest site to a copy of it, less that site's energy. A structure counts as rearranged, and not as a site, if an atom of the slab has left its place, or if the adatom lies over 2 Å below where it would touch the slab from above (by covalent radii). In an exchange the adatom takes a surface atom's place, and that atom becomes the adatom. Its barrier also counts from the lowest site.", "energies_eV": {"barrier for hopping, in the easiest direction": {"r²SCAN+rVV10": 0.429, "PBEsol": 0.58, "RPBE": 0.447}, "barrier for exchange with a surface atom": {"r²SCAN+rVV10": 0.941, "PBEsol": 0.758, "RPBE": 0.703}, "adsorption energy": {"r²SCAN+rVV10": -2.67, "PBEsol": -3.159, "RPBE": -2.176}}, "agreement_between_methods": ["The barrier for hopping spans 0.151 eV among these 3 methods, or 31% of their mean size.", "The adsorption energy spans 0.983 eV among these 3 methods, or 37% of their mean size.", "Of the easiest hop and exchange, the easiest hop is lower in r²SCAN+rVV10, PBEsol and RPBE.", "They agree on the sign of each energy that more than one of them gives."], "rates_per_second": {"about": "At 25, 100, 250 and 400 °C, for crossing one copy of that saddle from the site that its barrier counts from, by transition-state theory with no tunnelling or recrossing. Every method takes r²SCAN+rVV10's prefactors, which treat the adatom alone, on a held slab, as a quantum harmonic oscillator. The prefactors haven't been checked against measurements, and an error of 0.1 eV in a barrier changes a rate 49-fold at 25 °C and 5.6-fold at 400 °C.", "hopping, in the easiest direction": {"prefactor": "2.7e12, 2.7e12, 2.7e12, 2.7e12 (from vibrations of 2.6, 2.6 and 3.8 THz at the site, and 2.4 and 4.0 THz across the saddle)", "r²SCAN+rVV10": "1.5e5, 4.3e6, 2.0e8, 1.6e9", "PBEsol": "4.2e2, 3.9e4, 6.9e6, 1.2e8", "RPBE": "7.4e4, 2.4e6, 1.3e8, 1.2e9", "fastest_over_slowest": "3.6e2, 1.1e2, 28, 14"}, "exchange with a surface atom": {"prefactor": "2.7e12, 2.7e12, 2.7e12, 2.7e12 (assumed to be that for hopping in the easiest direction, so these rates may be tenfold off or more)", "r²SCAN+rVV10": "3.3e-4, 5.2e-1, 2.3e3, 2.4e5", "PBEsol": "4.1e-1, 1.5e2, 1.3e5, 5.6e6", "RPBE": "3.5e0, 8.5e2, 4.5e5, 1.4e7", "fastest_over_slowest": "1.1e4, 1.6e3, 2.0e2, 61"}}, "routes_in_r²SCAN+rVV10": {"barrier for hopping, in the easiest direction": "Routes of this height span the whole plane. On the corrected potential one of them has 1 move, of 2.5 Å, and advances by (-2.5, 0.0) Å.", "barrier for exchange with a surface atom": "On the corrected potential the Cu atom that is pushed out ends 3.9 Å from where the adatom was."}, "sites_and_saddles_in_r²SCAN+rVV10": {"lowest site": {"place": "a fourfold hollow", "nearest_neighbours_A": "4 Cu at 2.60", "height_over_the_clean_slab's_outermost_atom_A": 1.88, "most_displaced_atom_of_the_slab": "Cu, by 0.04 Å", "adatom's_Bader_charge_e": 0.36, "adatom's_Hirshfeld_moment_muB": 4.02, "cell's_moment_muB": 4.48, "change_in_the_work_function_eV": -0.53, "atoms_around_the_adatom_A": "Mo 0.00 0.00 0.00; Cu 1.28 -1.28 -1.87; Cu 1.28 1.28 -1.87; Cu -1.29 -1.28 -1.86; Cu -1.29 1.28 -1.86; Cu -0.01 0.00 -3.62"}, "saddle of the hop": {"energy_over_the_lowest_site_eV": 0.429, "place": "a bridge", "nearest_neighbours_A": "2 Cu at 2.50", "height_over_the_clean_slab's_outermost_atom_A": 2.03, "most_displaced_atom_of_the_slab": "Cu, by 0.11 Å", "adatom's_Bader_charge_e": 0.35, "adatom's_Hirshfeld_moment_muB": 4.37, "cell's_moment_muB": 4.74, "change_in_the_work_function_eV": -0.55, "adatom's_rough_share_of_the_motion_along_the_path": 0.96, "atoms_around_the_adatom_A": "Mo 0.00 0.00 0.00; Cu -1.31 0.00 -2.13; Cu 1.31 0.00 -2.13; Cu -1.25 -2.47 -1.98; Cu -1.25 2.48 -1.98; Cu 1.25 -2.47 -1.98; Cu 1.25 2.48 -1.98; Cu 0.00 -1.27 -3.80; Cu 0.00 1.28 -3.80"}, "saddle of the exchange": {"energy_over_the_lowest_site_eV": 0.941, "nearest_neighbours_A": "1 Cu at 2.46, 2 Cu at 2.48, 1 Cu at 2.69", "height_over_the_clean_slab's_outermost_atom_A": 1.4, "most_displaced_atom_of_the_slab": "Cu, by 1.50 Å, with its neighbours 2 Cu at 2.27, 1 Mo at 2.46, 1 Cu at 2.48, 1 Cu at 2.58 Å", "adatom's_Bader_charge_e": 0.44, "adatom's_Hirshfeld_moment_muB": 3.56, "cell's_moment_muB": 4.16, "change_in_the_work_function_eV": -0.2, "adatom's_rough_share_of_the_motion_along_the_path": 0.29, "atoms_around_the_adatom_A": "Mo 0.00 0.00 0.00; Cu -1.71 -1.71 -0.51; Cu -0.94 1.79 -1.44; Cu 1.79 -0.94 -1.44; Cu 1.63 1.63 -1.37; Cu 0.35 0.35 -3.04; Cu -2.13 0.41 -3.10; Cu 0.41 -2.13 -3.10; Cu -3.55 -0.73 -1.40; Cu -0.73 -3.55 -1.40; Cu -3.41 1.72 -1.41; Cu 1.72 -3.41 -1.41"}, "end of the exchange": {"nearest_neighbours_A": "1 Cu at 2.51, 2 Cu at 2.58, 2 Cu at 2.63, 1 Cu at 2.65, 2 Cu at 2.66, 1 Cu at 2.70", "height_over_the_clean_slab's_outermost_atom_A": 0.26, "most_displaced_atom_of_the_slab": "Cu, by 2.62 Å, with its neighbours 1 Cu at 2.37, 1 Cu at 2.44, 1 Cu at 2.45, 1 Mo at 2.51 Å", "place": "in the place of the atom that it pushed out", "adatom's_Bader_charge_e": 0.55, "adatom's_Hirshfeld_moment_muB": 2.46, "cell's_moment_muB": 3.3, "change_in_the_work_function_eV": -0.1, "atoms_around_the_adatom_A": "Mo 0.00 0.00 0.00; Cu -1.44 -1.45 1.45; Cu 2.57 -0.05 -0.27; Cu -0.05 2.57 -0.27; Cu -2.62 -0.07 -0.19; Cu -0.07 -2.62 -0.19; Cu 1.22 1.22 -2.00; Cu 1.21 -1.30 -1.98; Cu -1.30 1.21 -1.98; Cu -1.30 -1.30 -1.99; Cu 2.45 2.45 -0.25; Cu 2.44 -2.54 -0.24; Cu -2.54 2.44 -0.24; Cu -2.61 -2.61 -0.25; Cu -0.04 -0.04 -3.78"}}, "clean_surface": {"work_function_eV": {"r²SCAN+rVV10": 4.6, "PBEsol": 4.63, "RPBE": 4.31}, "top_layer's_d_band_centre_from_the_Fermi_level_eV": {"r²SCAN+rVV10": {"Cu": -2.51}}}, "free_atom": {"moment_muB": {"r²SCAN+rVV10": 6.0, "PBEsol": 6.0, "RPBE": 6.0}}, "run_times": ["r²SCAN+rVV10 relaxation of a bulk metal in the DFT code (1 atoms): 8 s on 8 vCPUs (AMD EPYC).", "r²SCAN+rVV10 relaxation of a clean slab (80 atoms): 375 s on 16 vCPUs (AMD EPYC).", "search for sites and paths on the learned potential PET-MAD-S v1.6.0 (81 atoms): 189 s on 8 vCPUs (AMD EPYC).", "r²SCAN+rVV10 single points that steer the search in the DFT code, 7 runs (81 atoms): 63 to 167 s each on 16 vCPUs (AMD EPYC).", "search for sites and paths on the learned potential PET-OMat-S v1.0.0, corrected to the DFT points so far, 5 runs (81 atoms): 128 to 173 s each on 8 vCPUs (AMD EPYC, Intel Xeon).", "r²SCAN+rVV10 points that settle a minimum, and its search for lower states, in the DFT code, 2 runs (81 atoms): 335 to 491 s each on 16 vCPUs (AMD EPYC).", "r²SCAN+rVV10 points that settle a saddle, and its search for lower states, in the DFT code, 2 runs (81 atoms): 393 to 407 s each on 16 vCPUs (AMD EPYC).", "r²SCAN+rVV10 single point of a clean slab, with the search for lower states, in the DFT code (80 atoms): 395 s on 16 vCPUs (AMD EPYC).", "r²SCAN+rVV10 states of a free atom in the DFT code (1 atoms): 25 s on 8 vCPUs (AMD EPYC).", "r²SCAN+rVV10 single points for the adatom's vibrations in the DFT code, 2 runs (81 atoms): 394 to 470 s each on 16 vCPUs (AMD EPYC).", "PBEsol relaxation of a bulk metal in the DFT code (1 atoms): 7 s on 8 vCPUs (AMD EPYC).", "PBEsol relaxation of a clean slab, 2 runs (80 atoms): 21 to 191 s each on 16 vCPUs (AMD EPYC).", "PBEsol single point of a clean slab, with the search for lower states, in the DFT code (80 atoms): 195 s on 16 vCPUs (AMD EPYC).", "PBEsol states of a free atom in the DFT code (1 atoms): 10 s on 8 vCPUs (AMD EPYC).", "PBEsol points that settle a minimum, and its search for lower states, in the DFT code (81 atoms): 228 s on 16 vCPUs (AMD EPYC).", "PBEsol points that settle a saddle, and its search for lower states, in the DFT code, 2 runs (81 atoms): 307 to 384 s each on 16 vCPUs (AMD EPYC).", "RPBE relaxation of a bulk metal in the DFT code (1 atoms): 6 s on 8 vCPUs (AMD EPYC).", "RPBE relaxation of a clean slab, 2 runs (80 atoms): 19 to 221 s each on 16 vCPUs (AMD EPYC).", "RPBE single point of a clean slab, with the search for lower states, in the DFT code (80 atoms): 235 s on 16 vCPUs (AMD EPYC).", "RPBE states of a free atom in the DFT code (1 atoms): 9 s on 8 vCPUs (AMD EPYC).", "RPBE points that settle a minimum, and its search for lower states, in the DFT code (81 atoms): 269 s on 16 vCPUs (AMD EPYC).", "RPBE points that settle a saddle, and its search for lower states, in the DFT code, 2 runs (81 atoms): 266 to 272 s each on 16 vCPUs (AMD EPYC)."]}